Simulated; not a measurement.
{"formula": "Sr2Ag2TeSF2", "space_group": "P4mm", "property": "band gap", "method": {"name": "HSE06, without phonons or spin–orbit coupling, but for the values that name the coupling", "program": "dft", "known_error": "In our tests on 80 compounds of Cu or Ag, HSE06 missed the measured gap by 0.35 eV on average, and was usually too narrow."}, "notes": ["The change that spin–orbit coupling makes to the gap is from HSE06 made self-consistent with it."], "values": {"band_gap_eV": 1.9, "gap_type": "direct", "valence_top_at": "Γ", "conduction_bottom_at": "Γ", "least_direct_gap_eV": 1.9, "band_gap_with_spin_orbit_eV": 1.7, "least_direct_gap_with_spin_orbit_eV": 1.7}, "structure": {"cell": {"a": 4.198, "c": 9.432}, "sites": [["Ag", "2c", 0.5, 0, 0], ["Sr", "1a", 0, 0, 0.32], ["Sr", "1b", 0.5, 0.5, 0.6077], ["Te", "1a", 0, 0, 0.7892], ["S", "1b", 0.5, 0.5, 0.181], ["F", "2c", 0.5, 0, 0.4672]], "relaxed_in": "r²SCAN", "starting_structure": "a calculated one from the Open Quantum Materials Database"}, "ground_state": {"method": "r²SCAN", "program": "dft", "energy_above_hull_meV_per_atom": 44, "band_gap_eV": 1.45, "band_gap_with_spin_orbit_eV": 1.29, "magnetic_order": "none"}, "run_times": {"this_property": ["HSE06 single point with band energies (8 atoms, 147 k-points, bands at 3 k-points): 21 s on 16 vCPUs (AMD EPYC).", "HSE06 single point (8 atoms, 32 k-points): 9 s on 16 vCPUs (AMD EPYC).", "HSE06+SOC single point (8 atoms, 32 k-points): 42 s on 16 vCPUs (AMD EPYC).", "Together these used 19 vCPU-minutes."]}}